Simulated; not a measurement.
{"formula": "La5Sn13", "space_group": "Immm", "property": "plasma frequency and Fermi velocity", "method": {"name": "r²SCAN", "program": "The DFT code and BoltzTraP2 26.3.1", "known_error": "In our tests on 28 metals, its plasma frequencies missed the measured ones by 13% in the median and were mostly too high, most of all in the magnets Fe and FeSn, at 1.7 and 2.6 times the measured."}, "notes": ["BoltzTraP2 interpolated the bands from 3914 irreducible k-points. The sums over the Fermi surface are at 300 K, without spin–orbit coupling. The plasma frequency is Drude's, unscreened. All electrons are taken to have one mean free path λ, which isn't calculated. Correlations that make electrons heavier are left out.", "The remaining notes are on the crystal's structure and ground state.", "r²SCAN puts grey tin, the reference for Sn, about 0.1 eV per atom too far below white tin, the metal (against the real difference in Mehl et al., arXiv:2010.07168). So a metal's formation energy can be about 0.1 eV too high for each Sn atom, as our fit to measured intermetallics also finds, with a wide scatter. That changes its energy above the hull only where elemental Sn is a competing phase."], "structure": {"cell": {"a": 4.462, "b": 4.557, "c": 51.933}, "sites": [["La", "2a", 0, 0, 0], ["La", "4i", 0, 0, 0.3991], ["La", "4j", 0.5, 0, 0.3261], ["Sn", "2c", 0.5, 0.5, 0], ["Sn", "4i", 0, 0, 0.1187], ["Sn", "4i", 0, 0, 0.222], ["Sn", "4i", 0, 0, 0.2772], ["Sn", "4j", 0.5, 0, 0.0514], ["Sn", "4j", 0.5, 0, 0.155], ["Sn", "4j", 0.5, 0, 0.4495]], "relaxed_in": "r²SCAN", "starting_structure": "a guess, made by putting other elements into another crystal's structure, and relaxing or resizing it with learned potentials"}, "values": {"plasma_frequency_eV": 3.65, "rms_fermi_velocity_1e5_m_per_s": 6.33, "resistivity_times_mean_free_path_1e-16_ohm_m2": 26.1, "lowest_plasma_frequency_eV": 1.42, "highest_plasma_frequency_eV": 4.58, "resistivity_times_mean_free_path_along_best_axis_1e-16_ohm_m2": 17.4, "resistivity_times_mean_free_path_along_worst_axis_1e-16_ohm_m2": 111}, "ground_state": {"method": "r²SCAN", "program": "dft", "energy_above_hull_meV_per_atom": 13, "magnetic_order": "none"}, "notes_on_the_results": {"notes": ["The plasma frequency is 4.58 eV along a, 4.12 along b and 1.42 along c, with a root mean square of 3.65. On their own k-mesh, these sums have 0.37 states per eV and atom at the Fermi level.", "The resistivity times λ is 17.4 × 10⁻¹⁶ Ω m² along a, 20.6 along b and 111 along c, with a harmonic mean of 26.1."]}, "run_times": {"this_property": ["r²SCAN single point with band energies, 14 runs (18 atoms, 81 k-points): from 17 s (bands at 44 k-points) to 5.6 min (bands at 1,304 k-points) on 16 vCPUs, summing to 32 min.", "BoltzTraP2, band interpolation and Boltzmann transport, 5 runs (18 atoms, 11 bands): from 5 s (44 irreducible k-points) to 16 s (1,514 irreducible k-points) on 4 vCPUs (AMD EPYC), summing to 40 s.", "BoltzTraP2, band interpolation and Boltzmann transport (18 atoms, 11 bands, 3,914 irreducible k-points): 49 s on 32 vCPUs (AMD EPYC).", "Together these used 9.1 vCPU-hours."]}}